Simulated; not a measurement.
{"formula": "BiMg2O2(PO4)", "space_group": "Pnma", "property": "point defect", "of": {"defect": "V on Mg's site", "site": ["Mg", "4c", 0.4058, 0.25, 0.7984]}, "method": {"name": "r²SCAN supercell at one k-point, searched from several starting structures in PBEsol, relaxed in VASP, given its energies by single points in our DFT code, corrected for its size, and set against HSE06's band edges", "program": "VASP 6.6.1 for the supercells' structures, with our DFT code for their energies, our DFT code for the band edges and the permittivity, and pydefect 0.10.1 for the correction", "known_error": "Twenty-nine levels of Ti to Cu, nearly all in tetrahedral semiconductors, were 0.2 eV from measured ones on average, but both in gaps of over 3.5 eV were 0.8 too high; formation energies were 0.5 eV off for Schottky and Frenkel pairs, nearly all in halides, and a like calculation of neutral oxygen vacancies was 0.8 eV off. All those tests but the oxygen vacancies' had VASP's energies for the supercells, and not our DFT code's. The cells weren't relaxed again in our DFT code, which would usually change the energies only slightly. A capture's relaxation and emission peak are more sensitive to that."}, "notes": ["Where V has a partly filled d or f shell, its levels are less sure, since r²SCAN misplaces such a shell.", "The remaining notes are on the crystal's structure and ground state.", "With spin–orbit coupling a gap in r²SCAN is usually too narrow, so it needn't be nearer the real one than the gap without."], "caution": "Some of these results are doubtful; see the notes after them.", "structure": {"cell": {"a": 11.901, "b": 5.286, "c": 7.808}, "sites": [["Bi", "4c", 0.0971, 0.25, 0.0088], ["Mg", "4c", 0.4011, 0.25, 0.1906], ["Mg", "4c", 0.4058, 0.25, 0.7984], ["P", "4c", 0.1983, 0.25, 0.4823], ["O", "4c", 0.2551, 0.25, 0.3068], ["O", "4c", 0.284, 0.25, 0.6274], ["O", "8d", 0.0045, 0.5019, 0.8281], ["O", "8d", 0.1245, 0.0077, 0.4946]], "relaxed_in": "r²SCAN", "starting_structure": "a calculated one from the Materials Project"}, "values": {"host_band_gap_eV": 5.08, "stable_charges": [3, 2, 1, 0], "transition_levels": [{"charges": "+3/+2", "above_valence_band_eV": 1.49, "below_conduction_band_eV": 3.6}, {"charges": "+2/+1", "above_valence_band_eV": 2.17, "below_conduction_band_eV": 2.91}, {"charges": "+1/0", "above_valence_band_eV": 3.35, "below_conduction_band_eV": 1.73}], "formation_energy_with_fermi_level_at_valence_band_top_eV": {"+3": -4.76, "+2": -3.28, "+1": -1.11, "0": 2.25, "-1": 7.47}, "formation_energy_with_fermi_level_in_mid_gap_eV": 1.43, "growth_for_these_energies": {"favours_the_defect": "most", "chemical_potentials_from_elements_at_0_K_eV": {"V": -3.84, "Mg": -3.74}, "in_equilibrium_with": ["elemental Bi", "solid BiMgO(PO₄) (structure by analogy)", "solid Mg₃(PO₄)₂ from the Materials Project", "solid BiMgVO₅ from the Materials Project"]}, "unpaired_electrons": {"+3": 0, "+2": 1, "+1": 2, "0": 3}, "capture_of_a_carrier": {"charge_before": 2, "captures": "electron", "zero_phonon_line_eV": 2.91, "relaxation_energy_eV": 1.22, "mean_phonon_energy_meV": 75, "huang_rhys_factor": 16.3, "classical_barrier_to_nonradiative_capture_eV": 0.59, "emission_peak_if_radiative_eV": 1.69, "emission_width_at_300_K_eV": 0.75}}, "ground_state": {"method": "r²SCAN", "program": "our DFT code", "energy_above_hull_meV_per_atom": 0, "magnetic_order": "none"}, "notes_on_the_results": {"notes": ["Charges from +3 to −1 were calculated, in a supercell of 80 atoms whose images lie 9.4 Å apart. There, at one mean-value k-point, away from Γ, VASP relaxed 28 defect structures with PBEsol, and then, with r²SCAN, the best at each charge that the defect held. A relaxation stops, often at its first step in the second functional, once it is predicted to gain under 4 meV more in the first or 8 meV in the second, and that gain is counted. One that runs out of steps may have up to 50 meV left. The size correction (after Kumagai and Oba) uses a static permittivity of 7.6 to 16.2 by axis. Of two sites it is on the one that is lowest at a charge of +3, by 0.37 eV in PBEsol. Its other charges were started only there, and on another site its levels may differ.", "Aligned by the mean electrostatic potential, HSE06's valence-band top lies 0.57 eV below r²SCAN's, and its conduction-band bottom 0.22 eV above r²SCAN's, whose gap is 4.29 eV with the supercell's settings. These values leave out spin–orbit coupling, which narrows the ground state's gap by 0.45 eV. Unless it is said below, a deep level stays put while those edges move, so its depth changes by that edge's shift.", "The formation energies and levels are from single points in our DFT code with r²SCAN, at the same k-point, on the structures that VASP relaxed: the perfect cell's and the defect's at charges of +3, +2, +1, 0 and −1. The elements' energies are our DFT code's too, as the chemical potentials are. The structures, the spins, the orbitals that decide which states count and the relaxation that follows a capture are VASP's. So are r²SCAN's own gap and band edges above, and the energy by which the perfect crystal traps a carrier, which therefore compares only roughly with the energies here.", "No negative state was found to be stable in the gap (though the crossing (0/−1) lies only 0.14 eV inside the conduction band).", "At a charge of +3, it has 5 O at 1.72 to 2.05 Å, where Mg had 5 O at 1.97 to 2.08 Å. At a charge of +2, with one unpaired electron and 87% of the atoms' spin on one V, it has 5 O at 1.74 to 2.13 Å, where Mg had 5 O at 1.97 to 2.08 Å. At a charge of +1, with two unpaired electrons and 96% of the atoms' spin on one V, it has 5 O at 1.92 to 2.08 Å, where Mg had 5 O at 1.97 to 2.08 Å. At a charge of 0, with three unpaired electrons and 96% of the atoms' spin on one V, it has 5 O at 2.06 to 2.14 Å, where Mg had 5 O at 1.97 to 2.08 Å.", "At a charge of +2 the defect can capture an electron from the conduction-band bottom, which frees 2.91 eV. The atoms then move, by 3.9 amu^½ Å in mass-weighted distance, and give 1.22 eV to phonons, so the emission peaks at 1.69 eV. Of that relaxation, 0.33 eV is the correction for the cell's size, mostly for the ions' polarisation beyond it. The motion and its forces are only those within the cell. By the forces that set off that motion, the phonons' mean energy is 75 meV, and so the Huang–Rhys factor is 16. That makes the band 0.71 eV wide at half its height in the cold, and 0.75 eV at 300 K. The two states' parabolas cross 0.59 eV up, which is the classical barrier to capture without light. Any error in HSE06's gap passes into these energies. Stiff modes rule the phonons' mean energy, so the Huang–Rhys factor is a lower bound. This isn't the light of a transition within V's own d or f shells, which wasn't calculated. The electron is taken from its band's edge, though by this method it first traps itself in this crystal, by 0.45 eV, which would lower the zero-phonon line by as much. In our tests in GaN, this method's emission peaks were 0.15 to 0.9 eV too low.", "O₂ is taken as no richer than at 1000 K and 1 bar, and all else is at 0 K. With the Fermi level less than 1.64 eV above the valence-band top its energy is below zero, so it would form until it had pushed the Fermi level back.", "At a charge of −1, where it isn't stable, the last carriers may be the band's own, which only so small a cell holds near the defect. Only the nearest neighbours are listed, so longer bonds may be left out. In such a compound of Bi, HSE06's gap may be too wide as well as too narrow, and the levels' depths err with it. The edges' error also passes into the formation energies of charged states, and of those with a shallow or localised carrier.", "The remaining notes are on the crystal's structure and ground state.", "The ground state's band edges weren't searched for again with spin–orbit coupling, so its gap with that may be too wide.", "Without spin–orbit coupling, a wide gap in r²SCAN of an oxide of Bi is typically within about 10% of the measured edge of absorption."]}, "run_times": {"this_property": ["Our DFT code, r²SCAN single point, 7 runs: from 18 s (40 atoms, 24 k-points) to 2.6 min (80 atoms, 1 k-point, spin-polarised, charged cell) on 4 vCPUs, summing to 8.6 min.", "Our DFT code, HSE06 single point with band energies (40 atoms, 18 k-points, bands at 3 k-points): 3.0 min on 16 vCPUs (AMD EPYC).", "Our DFT code, r²SCAN single point with band energies (40 atoms, 54 k-points, bands at 4 k-points): 22 s on 16 vCPUs (Intel Xeon).", "Our DFT code, r²SCAN DFPT Γ-point phonons, permittivity and Born charges with their ground state (40 atoms, 24 k-points, further k-points of its own for the field's response): 3.3 min on 16 vCPUs (AMD EPYC).", "pydefect, finite-size charge corrections, 30 runs: 2 to 3 s each on 4 vCPUs, summing to 70 s.", "Its runs, timed or not, include those on the perfect crystal, and any on an element, but not those behind its hull of competing phases."]}}